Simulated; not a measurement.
{"material": "amorphous SiO₂/largely crystalline HfO₂ with an oxide layer of 50% Tl and 50% Y", "family": "dipole layers between amorphous silica and largely crystalline hafnia", "design": {"dopant": "Y", "codopant": "Tl", "share": 50}, "added_cations_1e14_per_cm2": {"Tl": 3.63, "Y": 3.63}, "method": "Learned potentials made this structure. NEP89 quenched the two films, and PET-MAD relaxed them, and then, with every mass set to 25 u, melted the middle of the stack at 5000 K, held it at 3200 K for 4.5 ps, cooled it to 1400 K in 9 ps and then to 100 K, and relaxed it. r²SCAN at 500 eV (PAW, Γ point, dipole correction) then relaxed it for up to 12 steps, towards 0.12 eV/Å. Atoms tagged 0 stayed where the potentials put them, and those tagged 2 moved as one body. The undoped stacks' and crystalline oxides' values were calculated beforehand in the DFT code, with the same PAW files. A threshold shift is the vacuum step of a blank, which is the same stack with a layer of HfO₂, less this stack's.", "check_against_measurements": "This method missed its check: for six elements, differences between mean shifts were 0.32 V off, where 0.25 was allowed and predicting no change gives 0.44. That supports a large change's direction, and not its size. The other quantities are unchecked. No measured shift was compared for Tl. Measured with Y alone, in other stacks: −0.14 V for 0.1 nm of its oxide, and −0.22 V for 0.7 nm (Zheng et al., IEEE Transactions on Electron Devices, 2022).", "limits": "There is no silicon channel, gate metal or fixed charge, and the layer was put at the interface by hand. The potentials have no explicit long-range electrostatics. PET-MAD's energies favour large dipoles more than r²SCAN's do, so it probably exaggerates differences between layers. The slab's free faces can set its gap. The melt's height is fixed by an assumed volume for each oxide, which the added thickness mostly repeats.", "note": "This is one small glass. Its step scatters from glass to glass by 0.6 to 1.2 V, depending on the layer, so only the mean of many is a prediction. A state's shares are as the DFT code divides it among the atoms, and another division would give other shares.", "zero_of_the_shifts": "The blank only adds HfO₂ to HfO₂, which should shift nothing, yet its vacuum step lies 0.26 ± 0.05 V from that of the stack with no layer, for an unknown cause. So the zero of these shifts is unsure by about that much, and those from the blank were mostly more negative than the measured ones.", "threshold_shift_of_all_cells_V": {"mean": -0.823, "standard_error": 0.08, "cells": 124, "mean_from_the_stack_with_no_layer": -0.56}, "r2SCAN": {"vacuum_step_hafnia_less_silica_eV": -0.085, "slab_gap_eV": 3.836, "highest_filled_state_shares": {"O": 0.96, "Si": 0.0, "Hf": 0.04, "Tl": 0.0, "Y": 0.0}, "lowest_empty_state_shares": {"O": 0.44, "Si": 0.0, "Hf": 0.54, "Tl": 0.01, "Y": 0.01}, "threshold_shift_V": -1.559, "largest_force_left_eV_per_angstrom": 0.075, "dopants": {"Tl": {"effective_coordination_number": 2.74, "oxygen_bond_angstrom": 2.548, "share_of_its_oxygens_on_Si": 0.67, "share_of_its_oxygens_on_Hf": 0.33}, "Y": {"effective_coordination_number": 5.88, "oxygen_bond_angstrom": 2.295, "share_of_its_oxygens_on_Si": 0.2, "share_of_its_oxygens_on_Hf": 0.85}}, "Si_O_Si_bridges": 43, "oxygens_on_one_Si": 10, "O_O_bonds": 0}, "structure_from_the_learned_potentials": {"cell_angstrom": [10.5, 10.5, 29.0], "elements": "O O O O O O Si Si Si O O O Si O Si Si Si Si O O O O O Si O O O Si O O Si O O O Si O O O Si O O Si O O O O O Si Si O Si O O O O O Si O O Si O Si O Si Si Si O O Si O O O O Hf Hf O Hf Hf O O Hf O O O Hf O O O O O O O Hf O Hf O O O O O Hf Hf O O O Hf Hf Hf O Hf O Hf O O O Hf O Hf O O O O O Hf O O O O O Hf O O Hf O Hf O O O Hf O O Hf Hf O O O Tl Tl Y O O Y Y O O Tl Y O O Tl", "tags": "1100110000001101000110000111010110110110110000010000101110000101010101111222211212222121212221212122212221121111211212122121111222121111111122121111111111111111", "positions_angstrom": [[8.917, 3.797, 11.447], [4.377, 6.386, 13.074], [2.245, 6.961, 5.956], [9.739, 0.756, 5.169], [0.138, 9.462, 12.429], [7.167, 10.087, 10.015], [4.377, 3.445, 6.737], [8.325, 4.834, 6.517], [2.793, 5.748, 6.884], [3.972, 4.904, 6.105], [1.731, 2.239, 8.807], [9.006, 8.667, 5.497], [3.627, 0.935, 11.544], [2.523, 10.248, 11.606], [6.05, 4.673, 8.745], [7.132, 2.018, 13.934], [5.438, 9.182, 6.573], [8.047, 7.608, 6.294], [8.058, 1.578, 6.94], [2.932, 2.336, 11.088], [4.151, 7.778, 10.686], [2.16, 9.079, 7.706], [0.265, 2.458, 6.746], [9.608, 6.411, 8.528], [4.755, 3.789, 8.297], [6.733, 4.029, 10.099], [10.335, 5.764, 12.555], [0.946, 10.177, 11.25], [3.973, 8.956, 5.898], [0.558, 1.269, 10.945], [6.451, 1.424, 6.817], [6.799, 2.642, 12.425], [3.353, 2.028, 15.702], [10.213, 9.863, 7.376], [10.083, 4.911, 11.226], [0.808, 3.958, 10.681], [1.187, 9.284, 5.299], [5.635, 6.156, 9.237], [4.15, 2.326, 14.325], [9.506, 5.06, 7.63], [9.554, 5.975, 10.075], [4.344, 5.327, 14.341], [5.422, 9.258, 8.216], [1.712, 4.614, 7.356], [3.032, 2.526, 6.623], [6.487, 8.022, 6.167], [5.645, 2.652, 6.105], [4.104, 6.525, 9.604], [9.346, 2.083, 6.08], [3.34, 6.514, 8.196], [2.411, 8.58, 6.17], [6.914, 4.845, 7.364], [2.042, 7.394, 12.371], [8.411, 7.38, 7.903], [0.595, 9.452, 9.838], [7.612, 0.499, 14.002], [1.49, 2.517, 10.388], [0.404, 7.352, 8.299], [8.251, 6.157, 5.58], [1.647, 2.975, 7.378], [6.047, 0.08, 6.014], [3.395, 6.793, 11.845], [5.942, 1.275, 8.35], [7.305, 4.012, 11.67], [10.173, 9.781, 5.755], [5.785, 10.453, 9.32], [8.738, 3.546, 5.596], [4.716, 0.411, 10.475], [0.667, 8.96, 8.32], [3.961, 3.838, 13.775], [3.34, 5.567, 10.713], [4.064, 1.242, 13.092], [5.793, 5.374, 15.061], [2.026, 4.399, 22.299], [9.023, 4.393, 22.305], [0.274, 0.258, 22.007], [0.28, 6.983, 23.4], [7.181, 3.731, 19.557], [3.946, 8.021, 16.916], [7.278, 5.508, 22.02], [7.586, 6.26, 14.391], [7.278, 0.259, 22.014], [5.529, 5.839, 23.831], [0.259, 2.98, 21.816], [3.776, 1.73, 23.4], [6.862, 0.258, 17.098], [2.025, 0.59, 23.817], [1.727, 8.308, 18.22], [5.523, 3.027, 23.784], [9.524, 9.21, 17.078], [2.035, 8.283, 23.763], [3.794, 8.232, 21.811], [0.271, 1.731, 23.399], [8.703, 9.573, 19.894], [3.784, 6.985, 23.399], [7.452, 3.113, 17.661], [9.03, 8.28, 23.777], [7.163, 5.708, 18.87], [2.03, 5.843, 23.823], [2.018, 3.029, 23.766], [5.53, 9.644, 22.295], [0.25, 5.208, 19.357], [9.026, 0.585, 23.825], [3.779, 0.259, 22.005], [5.534, 8.281, 23.775], [6.911, 10.283, 18.988], [7.888, 7.297, 19.826], [5.529, 4.394, 22.308], [1.934, 4.57, 20.23], [3.627, 8.722, 18.928], [2.494, 10.012, 20.114], [3.71, 4.806, 19.186], [5.521, 0.584, 23.823], [3.316, 2.592, 18.809], [1.005, 7.614, 15.151], [7.274, 1.731, 23.407], [1.863, 5.522, 17.925], [9.025, 9.644, 22.298], [5.403, 4.312, 20.249], [9.033, 5.837, 23.829], [3.784, 2.98, 21.818], [5.72, 2.15, 14.846], [3.782, 5.507, 22.015], [8.977, 3.626, 16.427], [6.775, 8.268, 18.529], [6.018, 1.707, 19.427], [4.825, 4.403, 17.582], [9.017, 3.028, 23.783], [7.272, 2.978, 21.822], [2.028, 9.649, 22.291], [8.989, 4.402, 20.216], [0.276, 5.505, 22.014], [2.184, 6.996, 16.608], [3.248, 5.819, 15.395], [3.949, 1.056, 19.938], [5.304, 9.756, 20.19], [9.778, 7.026, 19.294], [6.711, 7.738, 15.543], [0.274, 7.617, 13.343], [8.695, 5.47, 15.78], [0.274, 8.23, 21.814], [7.282, 6.985, 23.406], [0.028, 9.417, 18.662], [7.284, 8.229, 21.817], [0.614, 0.709, 18.335], [0.002, 2.485, 15.848], [7.188, 8.125, 11.314], [4.56, 9.253, 14.887], [8.063, 9.477, 15.563], [8.812, 7.824, 13.931], [10.322, 3.862, 17.996], [5.274, 2.141, 17.201], [1.486, 2.328, 17.369], [7.149, 5.332, 12.57], [4.242, 6.752, 19.114], [8.649, 1.465, 9.694], [5.722, 6.482, 17.229], [8.154, 3.033, 14.643], [4.181, 0.112, 18.147], [0.081, 2.29, 13.579]]}, "structure_after_r2SCAN": {"cell_angstrom": [10.5, 10.5, 29.0], "elements": "O O O O O O Si Si Si O O O Si O Si Si Si Si O O O O O Si O O O Si O O Si O O O Si O O O Si O O Si O O O O O Si Si O Si O O O O O Si O O Si O Si O Si Si Si O O Si O O O O Hf Hf O Hf Hf O O Hf O O O Hf O O O O O O O Hf O Hf O O O O O Hf Hf O O O Hf Hf Hf O Hf O Hf O O O Hf O Hf O O O O O Hf O O O O O Hf O O Hf O Hf O O O Hf O O Hf Hf O O O Tl Tl Y O O Y Y O O Tl Y O O Tl", "tags": "1100110000001101000110000111010110110110110000010000101110000101010101111222211212222121212221212122212221121111211212122121111222121111111122121111111111111111", "positions_angstrom": [[8.941, 3.73, 11.366], [4.332, 6.389, 13.012], [2.245, 6.961, 5.956], [9.739, 0.756, 5.169], [0.117, 9.472, 12.413], [7.183, 10.07, 10.019], [4.377, 3.445, 6.737], [8.325, 4.834, 6.517], [2.793, 5.748, 6.884], [3.972, 4.904, 6.105], [1.731, 2.239, 8.807], [9.006, 8.667, 5.497], [3.622, 0.892, 11.458], [2.504, 10.225, 11.518], [6.05, 4.673, 8.745], [7.15, 1.832, 13.726], [5.438, 9.182, 6.573], [8.047, 7.608, 6.294], [8.058, 1.578, 6.94], [2.953, 2.311, 11.032], [4.123, 7.781, 10.64], [2.16, 9.079, 7.706], [0.265, 2.458, 6.746], [9.608, 6.411, 8.528], [4.755, 3.789, 8.297], [6.762, 3.967, 10.024], [10.332, 5.671, 12.534], [0.914, 10.198, 11.243], [3.973, 8.956, 5.898], [0.552, 1.317, 11.024], [6.451, 1.424, 6.817], [6.81, 2.507, 12.244], [3.372, 1.983, 15.501], [10.213, 9.863, 7.376], [10.077, 4.874, 11.172], [0.832, 3.984, 10.593], [1.187, 9.284, 5.299], [5.66, 6.154, 9.225], [4.223, 2.266, 14.162], [9.506, 5.06, 7.63], [9.554, 5.974, 10.069], [4.342, 5.236, 14.187], [5.422, 9.258, 8.216], [1.712, 4.614, 7.356], [3.032, 2.526, 6.623], [6.487, 8.022, 6.167], [5.645, 2.652, 6.105], [4.135, 6.521, 9.582], [9.346, 2.083, 6.08], [3.34, 6.514, 8.196], [2.411, 8.58, 6.17], [6.914, 4.845, 7.364], [1.98, 7.355, 12.205], [8.411, 7.38, 7.903], [0.543, 9.512, 9.815], [7.461, 0.262, 13.734], [1.495, 2.525, 10.381], [0.404, 7.352, 8.299], [8.251, 6.157, 5.58], [1.647, 2.975, 7.378], [6.047, 0.08, 6.014], [3.371, 6.777, 11.77], [5.942, 1.275, 8.35], [7.324, 3.918, 11.579], [10.173, 9.781, 5.755], [5.815, 10.436, 9.298], [8.738, 3.546, 5.596], [4.727, 0.352, 10.433], [0.667, 8.96, 8.32], [4.062, 3.754, 13.541], [3.383, 5.533, 10.665], [4.112, 1.147, 12.979], [5.782, 5.31, 14.912], [2.022, 4.175, 22.024], [9.019, 4.169, 22.03], [0.27, 0.034, 21.733], [0.276, 6.758, 23.126], [7.18, 3.528, 19.299], [3.94, 7.81, 16.705], [7.274, 5.284, 21.746], [7.609, 6.148, 14.252], [7.274, 0.035, 21.74], [5.525, 5.615, 23.557], [0.255, 2.755, 21.542], [3.772, 1.506, 23.125], [6.831, 0.056, 16.904], [2.021, 0.366, 23.543], [1.716, 8.111, 18.006], [5.519, 2.803, 23.51], [9.513, 9.082, 16.96], [2.031, 8.058, 23.489], [3.79, 8.008, 21.537], [0.267, 1.507, 23.125], [8.742, 9.375, 19.717], [3.78, 6.761, 23.125], [7.48, 2.878, 17.421], [9.026, 8.056, 23.503], [7.173, 5.508, 18.633], [2.026, 5.619, 23.549], [2.014, 2.805, 23.492], [5.526, 9.42, 22.021], [0.255, 4.993, 19.113], [9.022, 0.36, 23.55], [3.775, 0.035, 21.731], [5.53, 8.057, 23.5], [6.958, 10.081, 18.793], [7.915, 7.065, 19.602], [5.525, 4.17, 22.033], [1.93, 4.311, 19.962], [3.609, 8.532, 18.716], [2.45, 9.792, 19.883], [3.712, 4.611, 18.948], [5.517, 0.36, 23.548], [3.36, 2.411, 18.557], [0.991, 7.533, 15.006], [7.27, 1.507, 23.132], [1.847, 5.331, 17.706], [9.021, 9.42, 22.023], [5.408, 4.108, 19.987], [9.029, 5.613, 23.554], [3.78, 2.756, 21.544], [5.78, 2.07, 14.686], [3.778, 5.282, 21.74], [9.0, 3.371, 16.185], [6.798, 8.079, 18.352], [6.003, 1.488, 19.195], [4.862, 4.222, 17.361], [9.013, 2.804, 23.508], [7.268, 2.753, 21.547], [2.024, 9.424, 22.017], [8.988, 4.187, 19.945], [0.272, 5.281, 21.74], [2.169, 6.816, 16.416], [3.16, 5.571, 15.206], [3.938, 0.865, 19.697], [5.287, 9.566, 19.906], [9.789, 6.81, 19.044], [6.783, 7.603, 15.446], [0.257, 7.576, 13.226], [8.743, 5.226, 15.53], [0.27, 8.006, 21.54], [7.278, 6.76, 23.132], [0.066, 9.244, 18.527], [7.28, 8.005, 21.542], [0.61, 0.545, 18.186], [0.054, 2.221, 15.622], [6.774, 8.785, 11.966], [4.598, 9.262, 14.915], [8.097, 9.348, 15.419], [8.796, 7.737, 13.773], [10.328, 3.648, 17.741], [5.267, 1.97, 17.012], [1.492, 2.134, 17.203], [7.124, 5.234, 12.464], [4.232, 6.557, 18.886], [8.701, 1.408, 9.66], [5.736, 6.327, 17.061], [8.267, 2.741, 14.399], [4.078, -0.072, 17.894], [0.766, 2.903, 13.573]]}, "run_times": ["melt and quench of 2 cells with the learned potential PET-MAD, 64 runs (160 atoms): 2,143 to 5,660 s each on 4 vCPUs (AMD EPYC, Intel Xeon).", "r²SCAN relaxation, 124 runs (160 atoms): 97 to 1,588 s each on 16 vCPUs (AMD EPYC, Intel Xeon).", "HSE06 single point, 4 runs (160 atoms): 531 to 1,010 s each on 16 vCPUs (AMD EPYC, Intel Xeon)."]}